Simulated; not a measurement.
{"formula": "Dy2O3", "space_group": "Ia-3", "property": "a dopant's or impurity's charge states, levels and formation energy", "of": {"defect": "Y on Dy's site", "site": ["Dy", "8a", 0, 0, 0]}, "series": ["Guests on Dy's site in Dy2O3 (Ia-3)", "Y on Dy's site in different crystals"], "results": {"r²SCAN": {"method": {"name": "r²SCAN supercell at one k-point, searched from several starting structures in PBEsol, corrected for its size, and set against HSE06's band edges, with the energies of the states that are stable or nearly so from a larger supercell of 160 atoms", "program": "VASP 6.6.1 for the supercells and the alignment of the band edges, and our DFT code for the host's permittivities, gap in HSE06 and competing phases, with our own scripts for the search, the relaxations and the size correction", "known_error": "As it's run here, against 16 measured levels of s and p elements on a site (12 in Si or Ge), this method was 0.09 eV off on average, or 7% of the gap (34% at worst), where guessing mid-gap is 31% off. That passed our mark. It gave no value for 2 more. The tests of the method as it's run here weren't blind: the calculation, and our rules for which values count, were refined after results on those cases had been seen, though nothing was fitted to them. Formation energies were checked only for 8 interstitial 3d metals in Si, and were 0.43 eV (16%) from measured ones on average, and mostly too low.", "formation_energies": "They are VASP's, all lowered by 0.26 eV, which is our DFT code's difference from it on single points at a charge of 0, each with its own elements. That is because VASP's PAW files here are lighter. For these runs in our DFT code, VASP's structures were stretched evenly by 0.67% in length, to its own lattice for this crystal."}, "values": {"host_band_gap_in_HSE06_eV": 5.45, "stable_charges": [0], "transition_levels": [], "formation_energy_with_fermi_level_at_valence_band_top_eV": {"0": 0.0, "-2": 11.3}, "formation_energy_with_fermi_level_in_mid_gap_eV": 0.0, "growth_for_these_energies": {"favours_the_defect": "most", "chemical_potentials_from_elements_at_0_K_eV": {"Y": -0.22, "Dy": 0.0}, "in_equilibrium_with": ["solid Dy₁₁Y₅O₂₄ (structure by analogy)"]}}, "bader_charges": {"method": "Bader's partition of r²SCAN's density in our DFT code, on VASP's structures and spins, in units of e. They are usually much smaller than formal charges. For these runs in our DFT code, VASP's structures were stretched evenly by 0.67% in length, to its own lattice for this crystal.", "by_the_cell's_charge": {"0": {"guest": 2.23, "atom_that_it_replaces": 2.17, "nearest_neighbours": [{"element": "O", "count": 6, "mean_charge": -1.45, "in_the_perfect_crystal": -1.44}]}}}, "second_code": {"method": "Our DFT code repeated the stable states in r²SCAN as single points on VASP's structures and spins, with its own PAW files and its own energies of the elements. It then searched each for a lower electronic state, with the spin free and the atoms held. The structures, the band edges, any change in a larger supercell and any hydrogen-like estimate are taken from the first calculation, so those aren't checked. For these runs in our DFT code, VASP's structures were stretched evenly by 0.67% in length, to its own lattice for this crystal. For a localised carrier only the closed shell at its structure was repeated, since its energy is taken from that.", "formation_energy_from_the_elements_in_mid_gap": {"dft_eV": -0.23}, "search_by_charge": {"0": "It found no state more than 0.05 eV lower."}}}, "HSE06": {"method": {"name": "HSE06 supercell at one k-point, with the atoms relaxed from where r²SCAN left them after a search in PBEsol, and corrected for its size, with r²SCAN's changes of energy in a larger supercell of 160 atoms", "program": "Our DFT code, after the semilocal runs in VASP 6.6.1, with our own scripts for the search, the relaxations and the size correction", "known_error": "As it's run here, against 18 measured levels of s and p elements on a site (13 in Si or Ge), this method was 0.08 eV off on average, or 9% of the gap (36% at worst), and mostly too high, where guessing mid-gap is 32% off. That passed our mark. The tests of the method as it's run here weren't blind: the calculation, and our rules for which values count, were refined after results on those cases had been seen, though nothing was fitted to them."}, "values": {"stable_charges": null, "transition_levels": null}}, "DD-RSH-CAM": {"method": {"name": "DD-RSH-CAM supercell at one k-point, with the atoms relaxed from where r²SCAN left them after a search in PBEsol, and corrected for its size, with r²SCAN's changes of energy in a larger supercell of 160 atoms", "program": "Our DFT code, after the semilocal runs in VASP 6.6.1, with our own scripts for the search, the relaxations and the size correction", "known_error": "As it's run here, against 16 measured levels of s and p elements on a site (13 in Si or Ge), this method was 0.10 eV off on average, or 10% of the gap (42% at worst), and mostly too high, where guessing mid-gap is 31% off. That passed our mark. It gave no value for 2 more. The tests of the method as it's run here weren't blind: the calculation, and our rules for which values count, were refined after results on those cases had been seen, though nothing was fitted to them."}, "values": {"host_band_gap_eV": 6.73, "stable_charges": null, "transition_levels": [{"charges": "+1/0", "above_valence_band_eV": null, "below_conduction_band_eV": null}, {"charges": "0/-2", "above_valence_band_eV": null, "below_conduction_band_eV": null}]}}}, "formation_energy_from_the_elements_in_mid_gap": {"about": "The guest comes from its element at 0 K, and any atom that it replaces returns to its own, so no compound limits their chemical potentials. The Fermi level is in the middle of HSE06's gap, and each method has its own lowest charge there. The elements have r²SCAN's structures and magnetic orders in each method, but for weak moments and moves worth under 0.05 eV, and any change that r²SCAN found in a larger supercell is added in each. Unless it's noted otherwise, the r²SCAN and rev-vdW-DF2 values are VASP's, shifted by our DFT code's difference from it on single points in r²SCAN. The HSE06 value comes from the same code and supercells as its levels, with no dispersion forces. The rev-vdW-DF2 value comes from single points in VASP on r²SCAN's structures and spins, at each charge within 0.5 eV of the lowest in r²SCAN. HSE06's and rev-vdW-DF2's formation energies haven't been checked against measurements. The shift of VASP's values is 0.26 eV downwards. The 4f electrons of Dy are held in the core, in the metal too, which may move all these values alike by some tenths of an eV.", "r²SCAN": {"program": "VASP, shifted towards our DFT code", "charge": 0, "energy_eV": -0.23}, "HSE06": {"no_value": "It isn't settled in this method."}, "rev-vdW-DF2": {"program": "VASP, shifted towards our DFT code", "charge": 0, "energy_eV": -0.3}, "agreement": {"on_the_sign": "they agree", "spread_eV": 0.07, "spread_as_percent_of_the_mean_size": 26}}, "explaining_quantities": {"about": "These are for the first supercell, and the charges that came out stable, except those whose energy is only an estimate. Each functional relaxes from the last one's structure, and stops once it's predicted to gain under 8 meV more (16 in r²SCAN, after its first step), so distances may be a few hundredths of an Å off its own minimum, or still the last one's. One k-point can split bonds that should be equal, by as much as 6% for a soft centre in a narrow gap, and so a splitting of that size doesn't show a real distortion. A guest's move off its site may be false too. Orbitals are Kohn–Sham ones at the supercell's one k-point, which misses the band edges, and count from that functional's own valence-band top with no correction for the cell's charge, so they aren't transition levels. The nearest atoms needn't all be bonded.", "host_band_edges_on_r²SCAN's_structure_with_the_mean_potentials_aligned": {"r²SCAN": {"valence_band_top_eV": 0.0, "conduction_band_bottom_eV": 4.52}, "HSE06": {"valence_band_top_eV": -0.75, "conduction_band_bottom_eV": 4.7}}, "host_static_permittivity_in_r²SCAN_principal_values": [12.7, 12.7, 12.7], "r²SCAN": {"moments_and_shares": "within VASP's atomic spheres", "nearest_atoms_of_the_replaced_atom_Å": {"O": [2.28, 2.28, 2.28, 2.28, 2.28, 2.28]}, "by_charge": {"+1": {"is_settled": false, "nearest_atoms_Å": {"O": [2.21, 2.26, 2.27, 2.27, 2.29, 2.41]}, "guest_off_its_site_Å": 0.09, "largest_move_of_a_host_atom_Å": 0.11, "percent_of_the_trapped_carrier_on_the_guest": 1}, "0": {"no_atom_moved_in_this_functional": true, "nearest_atoms_Å": {"O": [2.28, 2.28, 2.28, 2.28, 2.28, 2.28]}, "guest_off_its_site_Å": 0.0, "largest_move_of_a_host_atom_Å": 0.0, "the_cell's_moment_μB": 0, "highest_filled_orbital": {"eV": -0.03, "percent_on_the_guest": 0}, "lowest_empty_orbital": {"eV": 4.92, "percent_on_the_guest": 3}}}}, "HSE06": {"moments_and_shares": "Hirshfeld's and Voronoi's, in our DFT code", "nearest_atoms_of_the_replaced_atom_Å": {"O": [2.28, 2.28, 2.28, 2.28, 2.28, 2.28]}, "by_charge": {"+2": {"is_settled": false, "nearest_atoms_Å": {"O": [2.14, 2.14, 2.24, 2.25, 2.27, 2.27]}, "guest_off_its_site_Å": 0.33, "largest_move_of_a_host_atom_Å": 0.89, "the_cell's_moment_μB": 0, "highest_filled_orbital": {"eV": -0.08, "percent_on_the_guest": 0}, "lowest_empty_orbital": {"eV": 4.8, "percent_on_the_guest": 1}}, "0": {"is_settled": false, "nearest_atoms_Å": {"O": [2.26, 2.26, 2.26, 2.26, 2.26, 2.26]}, "guest_off_its_site_Å": 0.0, "largest_move_of_a_host_atom_Å": 0.02, "the_cell's_moment_μB": 0, "highest_filled_orbital": {"eV": -0.05, "percent_on_the_guest": 0}, "lowest_empty_orbital": {"eV": 5.87, "percent_on_the_guest": 1}}}}, "DD-RSH-CAM": {"moments_and_shares": "Hirshfeld's and Voronoi's, in our DFT code", "nearest_atoms_of_the_replaced_atom_Å": {"O": [2.28, 2.28, 2.28, 2.28, 2.28, 2.28]}, "by_charge": {"+2": {"is_settled": false, "nearest_atoms_Å": {"O": [2.13, 2.13, 2.22, 2.24, 2.26, 2.26]}, "guest_off_its_site_Å": 0.33, "largest_move_of_a_host_atom_Å": 0.91, "the_cell's_moment_μB": 0, "highest_filled_orbital": {"eV": -0.08, "percent_on_the_guest": 0}, "lowest_empty_orbital": {"eV": 6.46, "percent_on_the_guest": 1}}, "+1": {"is_settled": false, "nearest_atoms_Å": {"O": [2.17, 2.24, 2.25, 2.25, 2.26, 2.41]}, "guest_off_its_site_Å": 0.12, "largest_move_of_a_host_atom_Å": 0.18, "the_cell's_moment_μB": 1, "moment_on_the_guest_μB": 0.01, "highest_filled_orbital": {"eV": -0.07, "percent_on_the_guest": 0}, "lowest_empty_orbital": {"eV": 3.28, "percent_on_the_guest": 1}}, "0": {"is_settled": false, "nearest_atoms_Å": {"O": [2.25, 2.25, 2.25, 2.25, 2.25, 2.25]}, "guest_off_its_site_Å": 0.0, "largest_move_of_a_host_atom_Å": 0.03, "the_cell's_moment_μB": 0, "highest_filled_orbital": {"eV": -0.05, "percent_on_the_guest": 0}, "lowest_empty_orbital": {"eV": 7.17, "percent_on_the_guest": 1}}, "-2": {"is_settled": false, "nearest_atoms_Å": {"O": [2.26, 2.26, 2.26, 2.35, 2.35, 2.35]}, "guest_off_its_site_Å": 0.2, "largest_move_of_a_host_atom_Å": 0.23, "the_cell's_moment_μB": 0, "highest_filled_orbital": {"eV": 5.42, "percent_on_the_guest": 11}, "lowest_empty_orbital": {"eV": 7.25, "percent_on_the_guest": 2}}}}}, "structure": {"host": {"relaxed_in": "r²SCAN", "relaxed_by": "VASP 6.6.1", "cell": {"a": 10.599}, "sites": [["Dy", "8a", 0, 0, 0], ["Dy", "24d", 0.2823, 0, 0.25], ["O", "48e", 0.0986, 0.1412, 0.6295]], "starting_structure": "a calculated one from the Materials Project"}, "defect_in_r²SCAN": {"supercell_vectors_Å": [[0.0, 0.0, -10.599], [0.0, 10.599, 0.0], [10.599, 0.0, 0.0]], "the_16_nearest_atoms_from_the_guest_by_charge_Å": {"+1, not settled": [["O", -1.03, 1.44, 1.32], ["O", -1.46, -1.42, 0.99], ["O", -1.34, 0.98, -1.54], ["O", 1.53, 1.27, -1.11], ["O", 1.4, -1.11, 1.42], ["O", 1.04, -1.67, -1.4], ["Dy", -2.29, -0.06, 2.6], ["Dy", -2.64, 2.26, -0.06], ["Dy", 0.02, 2.59, -2.37], ["Dy", 0.02, -2.71, 2.26], ["Dy", 2.39, 0.0, -2.76], ["Dy", 2.74, -2.41, 0.01], ["Dy", 0.02, 2.59, 2.94], ["Dy", 2.68, 2.92, -0.05], ["Dy", 3.02, -0.06, 2.6], ["Dy", -2.97, -0.06, -2.71]], "0": [["O", -1.04, 1.5, 1.37], ["O", 1.5, 1.37, -1.04], ["O", 1.04, -1.5, -1.37], ["O", -1.37, 1.05, -1.5], ["O", 1.37, -1.04, 1.5], ["O", -1.5, -1.37, 1.05], ["Dy", 2.31, 0.0, -2.65], ["Dy", 2.65, -2.31, 0.0], ["Dy", 0.0, -2.65, 2.31], ["Dy", -2.31, 0.0, 2.65], ["Dy", 0.0, 2.65, -2.31], ["Dy", -2.65, 2.31, 0.0], ["Dy", 2.65, 2.99, 0.0], ["Dy", -2.65, -2.99, 0.0], ["Dy", 0.0, -2.65, -2.99], ["Dy", 2.99, 0.0, 2.65]]}}}, "notes": {"on all the methods": ["Charges from +2 to −2 were calculated, in a supercell of 80 atoms whose images lie 10.6 Å apart. There, at one mean-value k-point, away from Γ, VASP relaxed 73 defect structures with PBEsol, and then, with r²SCAN, the best at each charge that the defect held. A relaxation stops, often at its first step in the second functional, once it is predicted to gain under 4 meV more in the first or 8 meV in the second (16 after its first step), and that gain is counted. One that runs out of steps may have up to 50 meV left. The size correction (after Kumagai and Oba) uses a static permittivity of 12.7. Of the structures in PBEsol, 28 began from random distortions on the reported site, at charges of +2, 0 and −2, and 17 of these came to no usable end. Where PBEsol left other forms near the best there, the lowest few were relaxed in r²SCAN too. Last, two in PBEsol began from the best structure of a nearby charge. That stage found no clearly lower state that is counted. Each of two sites of Dy had its own search through the charges. The numbers here are for the site Dy1, on which the defect costs least in r²SCAN, to within 0.1 eV, in mid-gap.", "An electron that might trap itself beside it wasn't sought.", "An element's sites are numbered in the order in which the structure lists them.", "Every value leaves out spin–orbit coupling, which in r²SCAN narrows the host's gap by 0.02 eV (0%).", "The host was relaxed with its symmetry kept. On a coarser k-mesh that both codes took, VASP's gap with the supercell's PAW files differs from our DFT code's in HSE06 by +0.041 eV (+0.7%), and in DD-RSH-CAM by +0.044 eV (+0.7%). The conduction-band bottom is set by our DFT code's gap, so depths below it from VASP's cells would change by as much against VASP's own.", "DD-RSH-CAM's share of exact exchange comes from the electronic permittivity in r²SCAN, and wasn't made self-consistent. Fitted to the screening in the random-phase approximation on r²SCAN's bands, its inverse range is 1.41 Å⁻¹.", "The search can still miss a lower structure. In 91 settled defects of a random sample, twelve further random starting structures at each charge that they held lowered the least energy at some Fermi level by over 0.1 eV in 11, in r²SCAN's first supercell. The median of those falls was 0.4 eV (17% of the gap), and the largest 1.9 eV. Counting unstable charges too, 27 of 424 states fell by over 0.1 eV. This record's values include no such further random structures.", "Our DFT code ran the hybrids, and any G₀W₀, on VASP's lattice, where its own r²SCAN has this crystal under a pressure of 3.3 GPa. ", "To scale any error here, 0.1 eV is 1.8% of this crystal's gap in HSE06. The tests and other runs of ours that the methods' notes cite mostly used earlier builds of the programs."], "on r²SCAN": ["Aligned by the mean electrostatic potential, HSE06's valence-band top lies 0.75 eV below r²SCAN's, and its conduction-band bottom 0.18 eV above r²SCAN's, whose gap is 4.52 eV with the supercell's settings. The 4f electrons of Dy are held in the core, so any band edge, level or trapping that they would bring is left out. Unless it is said below, a deep level stays put while those edges move, so its depth changes by that edge's shift.", "With r²SCAN, VASP also relaxed the states that are stable or nearly so in a larger supercell, of 160 atoms whose images lie 15.0 Å apart, and corrected them likewise. That changed their energies by 0.00 eV at +1 with the hole trapped and 0.00 eV at 0. The results include those changes, while the structures and the relaxation that follows a capture are the first cell's. Any other charge takes the change of the nearest one that was repeated without a trapped carrier. Counting from the valence-band top, the first cell alone gave (+1/0) at 0.49 eV. Not all of that is settled.", "No negative state was found to be stable in the gap (though the crossing (0/−2) lies only 0.20 eV inside the conduction band).", "At a charge of 0, it has 6 O at 2.28 Å, where Dy had 6 O at 2.28 Å. At a charge of +1 the defect has the localised hole. 59% of its orbital is on one O, with 8% on another O nearby. The first O's 3 bonds to Dy, of 2.25 to 2.34 Å, lengthen by between 0.05 and 0.20 Å, and its bond to Y, of 2.28 Å, lengthens by 0.13 Å.", "At a charge of +2 it or the atoms near it can rearrange, but the best such structure that was found misses being stable by 0.50 eV where it comes nearest: it has 6 O at 2.15 to 2.29 Å, where Dy had 6 O at 2.28 Å, and lies 0.3 Å off the site, and one O atom has moved 0.8 Å off its site, and two O have formed a bond of 1.57 Å.", "The following capture's numbers are only for information, and aren't settled, since the energy of one of its two charges isn't. At a charge of +1 the defect can capture an electron from the conduction-band bottom, which frees 4.97 eV. The atoms then move, by 2.7 amu^½ Å in mass-weighted distance, and give 0.94 eV to phonons, so the emission peaks at 4.03 eV. Of that relaxation, 0.30 eV is the correction for the cell's size, mostly for the ions' polarisation beyond it. The motion and its forces are only those within the cell. By the forces that set off that motion, the phonons' mean energy is 46 meV, and so the Huang–Rhys factor is 20. That makes the band 0.49 eV wide at half its height in the cold, and 0.58 eV at 300 K. The two states' parabolas cross 4.3 eV up, which is the classical barrier to capture without light. Any error in HSE06's gap passes into these energies.", "The levels on the other site are only for information, and are from r²SCAN's energies in the first supercell, counted from HSE06's valence-band top. On Dy2 it costs 0.03 eV more in mid-gap, and has (+2/+1) unsettled at 0.21 eV; (+1/0) at 0.49 eV.", "A hole traps itself beside it by 0.49 eV, and in the perfect crystal by 0.48 eV, so the defect hardly binds it, and the energy and levels at a charge of +1 aren't counted.", "These numbers aren't settled, and are only for information. With the Fermi level at the valence-band top, the formation energy came out at 0.01 eV at a charge of +2 and −0.49 eV at +1. A localised carrier's energy is from an orbital of the distorted cell without it, and moves with its band edge from r²SCAN to HSE06. Counted from the valence-band top, the runs put the level (+1/0) at 0.49 eV.", "O₂ is taken as no richer than at 1000 K and 1 bar, and all else is at 0 K.", "HSE06 often makes so wide a gap too narrow, by a few tenths of an eV or, in the widest, by over 2 eV, so levels may lie further from one edge or both than is given, and one just inside the true gap may be missed. The edges' error also passes into the formation energies of charged states, and of those with a shallow or localised carrier.", "The chemical potentials rest on energies at 0 K in r²SCAN, by our DFT code, of the elements, the host and any competing phases, each relaxed within its symmetry and searched for lower magnetic states in small cells. Those phases were picked from lists of known and predicted crystals by earlier calculations and learned potentials' estimates, so one may have been missed. Unmeasured cells that seem to be only the host with a little of the guest weren't counted.", "The formation energy depends only on the difference between the two chemical potentials, and other pairs may give the same.", "The potentials depend on a compound of which our lists have no measured structure. If it isn't really so stable, the defect would usually cost less.", "In our DFT code's runs too the 4f electrons of Dy were held in the core, which can put a potential that is counted from the metal some tenths of an eV off.", "Only the nearest neighbours are listed, so longer bonds may be left out."], "on HSE06": ["Our DFT code then relaxed the perfect cell and four of the defect's structures in HSE06, on the same lattice. The perfect cell's atoms hardly moved. The valence-band top and the gap of 5.46 eV are HSE06's by our DFT code for the crystal's own cell, whose atoms were relaxed likewise, but on a k-mesh and with its symmetry kept. That widened the gap by 0.01 eV. The 4f electrons of Dy are held in the core, so any band edge, level or trapping that they would bring is left out.", "At each structure's end our DFT code searched for a lower electronic state, with the net spin free. The atoms were held in that search, so it can miss a state that is lower only once they have moved. For the states that count it found none more than 0.03 eV lower.", "With r²SCAN, VASP also relaxed the states that are stable or nearly so in a larger supercell, of 160 atoms whose images lie 15.0 Å apart, and corrected them likewise. That changed their energies by 0.00 eV at +1 and 0.00 eV at 0. HSE06 wasn't run in that cell, and its energies at those charges are given the same changes. Any other charge takes the change of the nearest one that was repeated without a trapped carrier. Where its own hole is spread and not trapped, that state takes the change of the one without it.", "Its levels in HSE06 aren't settled, since the study in r²SCAN, with self-interaction taken out, traps a hole on it, and the hybrid binds it less than that study does, and by under 0.6 eV if at all, starting from a structure from that study.", "Counting from the valence-band top, the study from r²SCAN's energies, in HSE06's gap of 5.45 eV on r²SCAN's structure, has (+1/0) at 0.49 eV. That study's energy at a charge of +1 isn't plain r²SCAN's, whose self-interaction tends to spread a carrier. The trapped hole's energy is taken from its orbital, as calculated in the same structure without that carrier. Not all of that study's levels are settled.", "These further numbers aren't settled. By HSE06's own states, at +2, +1, 0 and −2, (+2/+1) lies 0.04 eV above the valence-band top, and (+1/0) lies 0.10 eV above the valence-band top."], "on DD-RSH-CAM": ["Our DFT code then relaxed the perfect cell and four of the defect's structures in DD-RSH-CAM, on the same lattice. The perfect cell's atoms hardly moved. The valence-band top and the gap of 6.73 eV are DD-RSH-CAM's by our DFT code for the crystal's own cell, whose atoms were relaxed likewise, but on a k-mesh and with its symmetry kept. That narrowed the gap by 0.01 eV. The 4f electrons of Dy are held in the core, so any band edge, level or trapping that they would bring is left out. DD-RSH-CAM's share of exact exchange falls from 100% at short range to 25% at long range, which is the inverse of the crystal's electronic permittivity, and is half way between at 0.3 Å.", "The study in r²SCAN has these doubts. A hole traps itself beside it by 0.49 eV, and in the perfect crystal by 0.48 eV, so the defect hardly binds it, and the energy and levels at a charge of +1 aren't counted. The hybrid started only from its structures, so a level beside a charge of +1 isn't settled here either.", "At a charge of +2, some of the holes are in a bond between the host's own O atoms. In DD-RSH-CAM the lowest such bond that we found in the perfect crystal, calculated likewise, has its own level (+2/0) 1.36 eV above the valence-band top. The defect's state in DD-RSH-CAM lies 0.62 eV higher than it would with such holes in such bonds far away (by that bond's energy in the first supercell), so they are taken as the host's, and that method counts no charge from +2 up. Whether a charge more positive than +1 is stable isn't known.", "At each structure's end our DFT code searched for a lower electronic state, with the net spin free. The atoms were held in that search, so it can miss a state that is lower only once they have moved. For the states that count it found none more than 0.03 eV lower.", "With r²SCAN, VASP also relaxed the states that are stable or nearly so in a larger supercell, of 160 atoms whose images lie 15.0 Å apart, and corrected them likewise. That changed their energies by 0.00 eV at +1 and 0.00 eV at 0. DD-RSH-CAM wasn't run in that cell, and its energies at those charges are given the same changes. Any other charge takes the change of the nearest one that was repeated without a trapped carrier. Where its own hole is spread and not trapped, that state takes the change of the one without it.", "As the Fermi level rises through the gap, the defect's charge seems to go from +2 to +1, then 0, then −2. (+2/+1) isn't settled, and came out 0.90 eV above the valence-band top and 5.82 eV below the conduction-band bottom. (+1/0) isn't settled, and came out 1.21 eV above the valence-band top and 5.52 eV below the conduction-band bottom. (0/−2) isn't settled: at a charge of −1, its hole might trap itself in so polar a crystal, and no distortion that would trap it was calculated. Whatever that state's energy, the charges 0 and −2 cross 6.66 eV above the valence-band top and 0.06 eV below the conduction-band bottom. The charge of 0 may not be stable at all, since the state at a charge of −1 may lie lower.", "Counting from the valence-band top, the study from r²SCAN's energies, in HSE06's gap of 5.5 eV, has (+1/0) at 0.49 eV. That puts (+1/0) 4.97 eV below HSE06's conduction-band bottom. That study's energy at a charge of +1 isn't plain r²SCAN's, whose self-interaction tends to spread a carrier. The trapped hole's energy is taken from its orbital, as calculated in the same structure without that carrier. Not all of that study's levels are settled.", "At a charge of 0, it has 6 O at 2.25 Å, where Dy had 6 O at 2.28 Å. At a charge of +1, with one unpaired electron and 83% of the atoms' spin on one O, it has 6 O at 2.17 to 2.41 Å, where Dy had 6 O at 2.28 Å. At a charge of +2, it has 6 O at 2.13 to 2.26 Å, where Dy had 6 O at 2.28 Å, and lies 0.3 Å off the site, and one O atom has moved 0.9 Å off its site, and two O have formed a bond of 1.47 Å. At a charge of −2, it has 6 O at 2.26 to 2.35 Å, where Dy had 6 O at 2.28 Å.", "The defect's own relaxation in DD-RSH-CAM gained 0.13 eV at +2, 0.09 eV at +1, 0.02 eV at 0 and 0.03 eV at −2. With self-interaction taken out, the study in r²SCAN traps a hole 0.49 eV from the valence-band top, at a charge of +1. Methods can differ by half an eV or more on such a carrier, even on one structure.", "The following capture's numbers are only for information, and aren't settled, since its level isn't. At a charge of +1 the defect can capture an electron from the conduction-band bottom, which frees 5.52 eV. The atoms then move, by 3.4 amu^½ Å in mass-weighted distance, and give 1.30 eV to phonons, so the emission peaks at 4.21 eV. Of that relaxation, 0.32 eV is the correction for the cell's size, mostly for the ions' polarisation beyond it. The motion and its forces are only those within the cell. By the forces that set off that motion, the phonons' mean energy is 45 meV, and so the Huang–Rhys factor is 29. That makes the band 0.57 eV wide at half its height in the cold, and 0.68 eV at 300 K. The two states' parabolas cross 3.4 eV up, which is the classical barrier to capture without light. Any error in DD-RSH-CAM's gap passes into these energies.", "The levels on the other site are only for information, and are from r²SCAN's energies in the first supercell, counted from HSE06's valence-band top. On Dy2 it costs 0.03 eV more in mid-gap, and has (+2/+1) unsettled at 0.21 eV; (+1/0) at 0.49 eV.", "In our tests on oxides of Zn, Cd or main-group metals, DD-RSH-CAM's gap was usually wider than the measured one, in nine of them by 0.7 eV on average. So this gap may be too wide, and levels may lie nearer one edge or both than is given.", "The search can miss holes that are trapped on separate anions, and the hybrid was given a further start for them only where its notes say so, on one choice of atoms. So a state with several holes may lie lower than any here, by some tenths of an eV or more, which would move or add levels on the valence band's side.", "This Y has its usual valence at a charge of 0, so at −2 the last electrons may be trapped on the host's atoms beside it.", "This Y has no valence electron left to give once the defect's charge is 0, so at +2 the further holes are on the host's atoms.", "Only the nearest neighbours are listed, so longer bonds may be left out."]}, "run_times": ["HSE06 single point, with a search for lower states, in our DFT code (80 atoms): 390 s on 8 vCPUs (AMD EPYC).", "HSE06 relaxation, with a search for lower states, in our DFT code, 5 runs (80 atoms): 262 to 1,829 s each on 8 vCPUs (AMD EPYC, Intel Xeon).", "HSE06 band edges of the host in our DFT code (40 atoms): 62 s on 16 vCPUs (AMD EPYC).", "HSE06 relaxation of the host's own cell in our DFT code (40 atoms): 125 s on 8 vCPUs (AMD EPYC).", "HSE06 band edges of the host in our DFT code (40 atoms): 200 s on 8 vCPUs (Intel Xeon).", "DD-RSH-CAM single point, with a search for lower states, in our DFT code, 2 runs (80 atoms): 574 to 893 s each on 8 vCPUs (AMD EPYC, Intel Xeon).", "DD-RSH-CAM relaxation, with a search for lower states, in our DFT code, 5 runs (80 atoms): 232 to 4,551 s each on 8 vCPUs (AMD EPYC, Intel Xeon).", "DD-RSH-CAM band edges of the host in our DFT code (40 atoms): 78 s on 16 vCPUs (AMD EPYC).", "DD-RSH-CAM relaxation of the host's own cell in our DFT code (40 atoms): 244 s on 8 vCPUs (AMD EPYC).", "DD-RSH-CAM band edges of the host in our DFT code (40 atoms): 572 s on 8 vCPUs (Intel Xeon).", "r²SCAN single point, with a search for lower states, in our DFT code, 3 runs (80 atoms): 59 to 131 s each on 8 vCPUs (AMD EPYC, Intel Xeon).", "r²SCAN single point of a reference in our DFT code, 2 runs (2 atoms): 4 to 11 s each on 8 vCPUs (AMD EPYC, Intel Xeon)."]}